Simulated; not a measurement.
{"formula": "Cs3ZnH5", "space_group": "I4/mcm", "property": "point defect", "of": {"defect": "Al on Zn's site"}, "method": {"name": "DD-RSH-CAM supercell at one k-point, with the atoms held where r²SCAN left them after a search in PBEsol, and corrected for its size", "program": "VASP 6.6.1, with our DFT code for the band gap and the permittivities, and pydefect 0.10.1 for the correction", "known_error": "Seventeen donors' levels were 0.19 eV from measured ones on average, but the six deeper than 0.1 eV were 0.4 off and the worst 1.7."}, "notes": ["Charges from +1 to −1 were calculated, in a supercell of 72 atoms whose images lie 11.7 Å apart. There, at one mean-value k-point, away from Γ, VASP relaxed ten defect structures with PBEsol, and then, with r²SCAN, the best at each charge that the defect held. A relaxation stops, often at its first step in the second functional, once it is predicted to gain under 4 meV more in the first or 8 meV in the second, and that gain is counted. One that runs out of steps may have up to 50 meV left. The size correction (after Kumagai and Oba) uses a static permittivity of 8.0 to 8.6 by axis.", "VASP then ran DD-RSH-CAM on four of the defect's structures and on the perfect cell, with the atoms held. Those are the states that were stable in r²SCAN or might become so, and the hybrid hasn't tested any other charge. The valence-band top is the perfect cell's highest level, moved by r²SCAN's step from its k-point to the true top, and the gap of 5.1 eV is DD-RSH-CAM's by our DFT code. DD-RSH-CAM's share of exact exchange falls from 100% at short range to 32% at long range, which is the inverse of the crystal's electronic permittivity, and is half way between at 0.4 Å.", "Only the nearest neighbours are listed, so longer bonds may be left out.", "The remaining notes are on the crystal's structure and ground state.", "The gap in r²SCAN is typically 20 to 30% too narrow, by our tests."], "caution": "Some of these results are doubtful; see the notes after them.", "structure": {"cell": {"a": 8.246, "c": 12.206}, "sites": [["Cs", "4a", 0, 0, 0.25], ["Cs", "8h", 0.1781, 0.6781, 0], ["Zn", "4b", 0, 0.5, 0.25], ["H", "4c", 0, 0, 0], ["H", "16l", 0.1149, 0.6149, 0.3297]], "relaxed_in": "r²SCAN", "starting_structure": "a calculated one from the Materials Project"}, "values": {"host_band_gap_eV": 5.11, "stable_charges": [1, 0, -1], "further_charges_may_be_stable": true, "transition_levels": [{"charges": "+1/0", "above_valence_band_eV": 4.25, "below_conduction_band_eV": 0.85}, {"charges": "0/-1", "above_valence_band_eV": 4.33, "below_conduction_band_eV": 0.77}]}, "ground_state": {"method": "r²SCAN", "program": "our DFT code", "energy_above_hull_meV_per_atom": 0, "magnetic_order": "none"}, "notes_on_the_results": {"notes": ["As the Fermi level rises through the gap, the defect's charge goes from +1 to 0, then −1. (+1/0) lies 4.25 eV above the valence-band top and 0.85 eV below the conduction-band bottom. (0/−1) lies 4.33 eV above the valence-band top and 0.77 eV below the conduction-band bottom.", "Counting from the valence-band top, the study from r²SCAN's energies, in HSE06's gap of 3.7 eV, has (+1/0) at 2.29 eV. That puts (+1/0) 1.42 eV below HSE06's conduction-band bottom. That study's energy at a charge of 0 isn't plain r²SCAN's, whose self-interaction tends to spread a carrier. The trapped electron's energy is taken from its orbital, as calculated in the same structure without that carrier. Not all of that study's levels are settled.", "At a charge of +1, it has 4 H at 1.63 Å, where Zn had 4 H at 1.66 Å. At a charge of 0, with one unpaired electron and 40% of the atoms' spin on one Al, it has 4 H at 1.68 to 1.75 Å, where Zn had 4 H at 1.66 Å, and lies 0.3 Å off the site. At a charge of −1, it has 4 H at 1.72 to 1.88 Å, where Zn had 4 H at 1.66 Å, and lies 0.4 Å off the site, and 2 H atoms have moved 0.8 to 0.9 Å off their sites.", "With self-interaction taken out, the study in r²SCAN traps an electron 1.42 eV from the conduction-band bottom, at a charge of 0. Methods can differ by half an eV or more on such a carrier, even on one structure.", "No starting structure put a second electron into the first one's distortion, so a state with two may lie lower than any here, which would deepen its level or add one.", "The charge 0 is stable by only 0.04 eV, which is within this method's error, so it may not be stable at all."]}, "run_times": {"this_property": ["Our DFT code, r²SCAN DFPT permittivity and Born charges with their ground state (18 atoms, 3×3×3 k-mesh, further k-points of its own for the field's response): 13 s on 16 vCPUs (AMD EPYC).", "Our DFT code, RPA@r²SCAN dielectric matrix at one q-point with its ground state (18 atoms, 1 k-point, 1,731 empty bands, 150 eV screening cutoff): 29 s on 16 vCPUs (AMD EPYC).", "Our DFT code, DD-RSH-CAM single point (18 atoms, 16 k-points): 35 s on 16 vCPUs (AMD EPYC).", "Our DFT code, r²SCAN single point (18 atoms, 3×3×3 k-mesh): 7 s on 4 vCPUs (AMD EPYC).", "Our DFT code, HSE06 single point (18 atoms, 16 k-points): 36 s on 16 vCPUs (AMD EPYC).", "Our DFT code, r²SCAN single point with band energies (18 atoms, 75 k-points, bands at 4 k-points): 10 s on 4 vCPUs (AMD EPYC).", "Our DFT code, r²SCAN DFPT Γ-point phonons, permittivity and Born charges with their ground state (18 atoms, 3×3×3 k-mesh, further k-points of its own for the field's response): 28 s on 16 vCPUs (AMD EPYC).", "pydefect, finite-size charge corrections, 16 runs: 2 to 3 s each on 4 vCPUs (AMD EPYC), summing to 37 s.", "Its runs, timed or not, include those on the perfect crystal, and the semilocal search for the defect's structures."]}}